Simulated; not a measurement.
{"formula": "YV2Fe10", "space_group": "Immm", "property": "magnetic ground state among collinear orders", "method": {"name": "r²SCAN", "program": "dft", "known_error": "On metals of V to Ni other than oxides and halides in our tests, it told rightly whether a magnet has a net moment or is an antiferromagnet in 82 of 96, made strong magnets' net moments 14% too large on average, and gave moments to 13 of 22 that have no magnetic order. Its competing phases and elements may have used any of our builds. Put on one zero, their energies agreed within 0.13 meV per atom in nine of ten, but about one magnetic run in fifty ended in another state."}, "notes": ["The moments are spins alone, and a site's is that within a sphere whose radius is about 0.4 of its atom's shortest bond.", "A label such as Fe1 counts that element's sites, in the structure's order.", "Moments that are too large can reverse the polarisation's sign, as they do in iron.", "r²SCAN puts the magnetic metals Cr, Fe and Co too low in energy beside many of their compounds, so one that has been made can seem unstable, most of all where that element is among its competing phases.", "In our tests r²SCAN made most magnetic metals' net moments too large, a few by over half. A weak moment can be several times too large, and even a large one may not be real."], "caution": "Some of these results are doubtful; see the notes after them.", "values": {"magnetic_order": "ferrimagnetic", "kind_of_order_is_decided_in_this_method": true, "net_moment_μB_per_formula_unit": 19.81, "magnetisation_T": 1.32, "site_moments_μB": {"Y": -0.33, "V": -1.93, "Fe1": 2.87, "Fe2": 2.81, "Fe3": 2.63, "Fe4": 2.52}, "spin_polarisation_at_fermi_level_percent": -24, "list_of_orders": [{"order": "the ground state's order (spins opposed in none of the Fe1–Fe1 pairs at 2.38 Å, none of the Fe2–Fe4 pairs at 2.51 Å, all of the Fe4–V pairs at 2.58 Å and none of the Fe1–Fe3 pairs at 2.64 Å)", "energy_meV_per_magnetic_atom": 0}, {"order": "spins opposed in none of the Fe1–Fe1 pairs at 2.38 Å, half of the Fe2–Fe4 pairs at 2.51 Å, all of the Fe4–V pairs at 2.58 Å and none of the Fe1–Fe3 pairs at 2.64 Å", "energy_meV_per_magnetic_atom": 82}, {"order": "spins opposed in all of the Fe1–Fe1 pairs at 2.38 Å, none of the Fe2–Fe4 pairs at 2.51 Å, all of the Fe4–V pairs at 2.58 Å and half of the Fe1–Fe3 pairs at 2.64 Å", "energy_meV_per_magnetic_atom": 96}]}, "measured": ["Measured on YFe10V2 (ThMn12 type, I4/mmm): saturation moment per atom 1.31 μB (average per 3d transition metal atom).", "Measured on YFe10V2 (ThMn12 type, I4/mmm): saturation moment per atom 1.242 μB (4.2 K).", "Measured on YFe10V2 (ThMn12 type, I4/mmm): saturation moment per atom 1.093 μB (293 K).", "Measured on YFe10V2 (alloy, I4/mmm): saturation moment per atom 1.223 μB (4.2 K, high-field magnetisation extrapolated to zero field)."], "structure": {"cell": {"a": 4.798, "b": 8.362, "c": 8.707}, "sites": [["Y", "2a", 0, 0, 0], ["V", "4i", 0, 0, 0.3568], ["Fe", "4g", 0, 0.3578, 0], ["Fe", "4h", 0, 0.29, 0.5], ["Fe", "4j", 0.5, 0, 0.2291], ["Fe", "8k", 0.25, 0.25, 0.25]], "relaxed_in": "r²SCAN", "starting_structure": "a calculated one from the Materials Project"}, "ground_state": {"method": "r²SCAN", "program": "dft", "energy_above_hull_meV_per_atom": 63}, "notes_on_the_results": {"notes": ["By their coarse meshes of k-points, the list's energies can be several meV off.", "The polarisation is averaged over about 0.1 eV, and is negative since it favours the minority spin.", "Spins are parallel out to 2.51 Å, and opposed in all of the Fe4–V pairs at 2.58 Å and in none of the Fe1–Fe3 pairs at 2.64 Å.", "This is the lowest state found from 69 collinear starts. The list's distances and energies, per V or Fe atom, are from rougher runs with fewer k-points, on the structure relaxed from parallel spins. Some spins of a parallel start turned over by themselves, so there is no relaxed parallel state to compare with. The list leaves out further states, from +103 up."]}}